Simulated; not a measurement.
{"formula": "Ta6NiSn2", "space_group": "P-62m", "property": "Mössbauer parameters", "of": {"nucleus": "119Sn"}, "method": {"name": "r²SCAN", "program": "dft", "known_error": "In our tests its isomer shifts missed 27 measured ones by 0.12 mm/s on average, and its splittings were typically a quarter off, and too large for tin(II)."}, "notes": ["The parameters are for atoms at rest. Velocities are for the γ ray of 23.87 keV. The splitting has the sign of eQVzz, for the excited level's tabulated quadrupole moment Q of −132 mb (Stone, IAEA, INDC(NDS)-0833, 2021).", "The isomer shift is against CaSnO₃ or SnO₂, from the density at the nucleus by a straight line that is fitted to the measured shifts of 27 sites. How well it ranks similar crystals hasn't been tested.", "Spin–orbit coupling is left out, which can move the gradients at and beside Ta and Sn. In our tests it moved some heavy elements' by next to nothing, and Bi's in Bi₂Se₃ by over half."], "structure": {"cell": {"a": 7.345, "c": 3.475}, "sites": [["Ta", "3f", 0.3818, 0, 0], ["Ta", "3g", 0.7588, 0, 0.5], ["Ni", "1a", 0, 0, 0], ["Sn", "2d", "1/3", "2/3", 0.5]], "relaxed_in": "r²SCAN", "starting_structure": "a calculated one from the Alexandria database"}, "values": {"sites": {"Sn": {"isomer_shift_mm_per_s": 1.52, "quadrupole_splitting_mm_per_s": -0.83, "Vzz_1e21_V_per_m2": 9.96, "asymmetry": 0, "Vzz_axis": "along c"}}}, "ground_state": {"method": "r²SCAN", "program": "dft", "energy_above_hull_meV_per_atom": 95, "magnetic_order": "none"}, "notes_on_the_results": {"notes": ["By Löwdin's projections, Sn's valence shell holds 1.27 s and 3.12 p electrons, of which the p orbital along the axis of Vzz holds 0.95 electrons, and the two across it 1.08 each on average. These counts move charge from anions to cations, so they compare only between sites with like neighbours, and to about 0.03 electron. In our tests an imbalance of under 0.2 electron followed the gradient poorly. In a few test crystals an s electron was worth about +3.6 mm/s of shift, and a p electron −0.4."]}, "run_times": {"this_property": ["r²SCAN single point with electric field gradients (9 atoms, 2,904 k-points): 34 s on 16 vCPUs (Intel Xeon).", "r²SCAN single point with electric field gradients (9 atoms, 1,458 k-points): 75 s on 4 vCPUs (Intel Xeon).", "r²SCAN single point (9 atoms, 686 k-points): 34 s on 4 vCPUs (AMD EPYC).", "Together these used 16 vCPU-minutes."]}}